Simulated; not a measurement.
{"formula": "Ti2MoNi9", "space_group": "P4/mmm", "property": "orbital make-up of the electronic states", "method": {"name": "r²SCAN, with Löwdin's projections of the states", "program": "our DFT code", "known_error": "In our tests on 61 crystals, our DFT code and VASP agreed within 0.05 eV on a centre and 1 point on a share nine times in ten, but another choice of orbitals often changes a share by 10 to 60% of itself, and typically moves a centre by 0.1 eV, or by 0.3 for an early metal's d and 0.7 for a metal's p."}, "notes": ["Our DFT code projects the states on free atoms' orbitals, made orthogonal by Löwdin's method, and our own script averages over energy, so counts and shares are approximate.", "A shell's centre is the mean energy of the middle 80% of its filled states, over all its element's atoms, and its marks are the means around their 10% and 90% points. Its count includes its share of the bonds, so a formally empty shell has one too.", "Energies are from the Fermi level, and states are counted down to −12 eV, or −17 for Ti 3d and Mo 4d. A shell may have gaps between its marks, so its centre is a mean and needn't be a level. Weight in a distant band can pull a mark far out, and the centre too.", "Densities of states are of both spins, and are converged to about 5%, except beside narrow peaks and in dips. Those at the Fermi level are averaged over about 0.1 eV, so beside a steep edge they take in its tail.", "The rest of the states lies in shells that aren't named, such as most elements' outer s, or in no orbital, as between the atoms. Most metals' empty p shells aren't projected on, so their neighbours' counts and shares take in part of that weight.", "The remaining notes are on the crystal's structure and ground state.", "r²SCAN can give a metal moments that are too large, or that the real one lacks, and can choose the wrong order."], "caution": "The crystal's structure or ground state is in some doubt; see the notes after the results.", "structure": {"cell": {"a": 3.583, "c": 10.775}, "sites": [["Ti", "2g", 0, 0, 0.335], ["Mo", "1a", 0, 0, 0], ["Ni", "1c", 0.5, 0.5, 0], ["Ni", "2e", 0, 0.5, 0.5], ["Ni", "2h", 0.5, 0.5, 0.3344], ["Ni", "4i", 0, 0.5, 0.1687]], "relaxed_in": "r²SCAN", "starting_structure": "a calculated one from the Alexandria database"}, "values": {"filled_shells": {"Ti 3d": {"electrons_per_atom": 2.9, "centre_eV": -3.26, "lower_mark_eV": -5.1, "upper_mark_eV": -1.3}, "Mo 4d": {"electrons_per_atom": 5.4, "centre_eV": -3.47, "lower_mark_eV": -5.6, "upper_mark_eV": -0.3}, "Ni 3d": {"electrons_per_atom": 8.8, "centre_eV": -2.65, "lower_mark_eV": -4.3, "upper_mark_eV": -1.2}}, "states_at_the_fermi_level_per_eV_per_atom": 0.64, "mean_states_per_eV_per_atom_in_ranges_from_the_fermi_level": {"−1.5 to 0 eV": 0.81, "−0.3 to 0 eV": 0.51, "0 to 0.3 eV": 0.87, "0 to 1.5 eV": 1.16}, "shares_at_the_fermi_level_percent": {"Ni 3d": 43, "Mo 4d": 32, "Ti 3d": 14, "the rest": 11}, "states_at_the_fermi_level_per_eV_per_atom_of_its_element": {"Ti 3d": 0.55, "Mo 4d": 2.44, "Ni 3d": 0.36}}, "ground_state": {"method": "r²SCAN", "program": "our DFT code", "energy_above_hull_meV_per_atom": 91, "magnetic_order": "ferromagnetic", "kind_of_order_is_decided_in_this_method": false}, "notes_on_the_results": {"notes": ["Within 1.5 eV of the Fermi level the density of states, per eV and atom and averaged over about 0.1 eV, is highest (2.30) at +0.55 eV. It stays above half of that from +0.28 to +0.93 eV. Within 1.5 eV of the Fermi level it is lowest (0.22) at −0.45 eV.", "The remaining notes are on the crystal's structure and ground state.", "The magnetic order is undecided, since the lowest states are too close to rank with confidence."]}, "run_times": {"this_property": ["Our DFT code, r²SCAN single point with density of states (12 atoms, 400 k-points, 1,944-point k-mesh for the density of states, spin-polarised): 2.8 min on 16 vCPUs (Intel Xeon)."]}}